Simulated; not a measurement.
{"formula": "Ba3Fe2ZrO9", "space_group": "P-3m1", "property": "phonon spectrum", "method": {"name": "harmonic phonons by finite displacements in r²SCAN+U", "program": "Our DFT code for the forces and phonopy 4.13 for the interpolation, with our own scripts for the force constants and sums", "known_error": "In our tests of r²SCAN, 11 of 136 crystals with a measured structure had an imaginary mode, and in 7 crystals whose lowest mode was at 20i to 73i cm⁻¹, VASP's lay within 9 cm⁻¹ of it."}, "notes": ["The force constants are from frozen waves at 4 distinct wavevectors, on a superlattice that is at least 11 Å across. The softest waves were calculated again with more k-points.", "The electrons are smeared by 0.15 eV, which weakens any anomaly that comes from the Fermi surface.", "The zone's boundary is listed only where a wave doubles the cell.", "r²SCAN can invent an imaginary mode in a magnetic metal: in our test it gave a stable ferromagnet (hcp Co) a large one, in two programs.", "The k-points can move a metal's low modes far: in our tests a denser mesh raised one by half in one metal, and made a large imaginary one real in another.", "The dispersion's lines are in the reciprocal axes of the conventional cell, and run from Γ up to the wave that doubles the primitive cell. A point with * is interpolated, which is least sure for the lowest branches, and can make a real mode imaginary.", "A negative frequency is an imaginary one.", "The remaining notes are on the crystal's structure and ground state.", "r²SCAN+U can choose the wrong magnetic order, or give one to a crystal that really has none."], "caution": "Some of these results are doubtful; see the notes after them.", "values": {"has_imaginary_modes": true, "most_imaginary_frequency_cm-1": -101, "most_imaginary_at": "Γ", "highest_frequency_cm-1": 725, "optical_frequencies_at_gamma_cm-1": [-101, -51, -51, 112, 116, 117, 117, 120, 120, 161, 161, 164, 200, 200, 205, 208, 211, 211, 235, 248, 248, 281, 284, 286, 286, 299, 304, 304, 323, 323, 370, 370, 374, 374, 406, 419, 463, 463, 471, 471, 477, 724], "frequencies_at_zone_boundary_cm-1": {"L": [-29, 95, 101, 101, 106, 109, 110, 112, 121, 126, 136, 162, 176, 179, 192, 207, 216, 217, 236, 238, 247, 248, 262, 265, 272, 297, 301, 313, 317, 318, 319, 333, 353, 363, 373, 373, 422, 432, 437, 449, 454, 463, 471, 516, 699], "A": [-27, -27, 72, 72, 95, 95, 111, 112, 130, 130, 136, 172, 174, 174, 176, 176, 176, 199, 199, 204, 213, 247, 247, 250, 268, 311, 311, 313, 315, 315, 326, 326, 344, 344, 372, 387, 387, 388, 436, 441, 441, 486, 486, 518, 722], "M": [49, 69, 94, 94, 98, 108, 110, 111, 115, 120, 131, 172, 187, 190, 193, 200, 205, 217, 239, 240, 242, 253, 262, 264, 266, 302, 308, 318, 324, 325, 328, 346, 355, 359, 365, 366, 417, 425, 426, 434, 442, 482, 486, 523, 697]}, "dispersion_cm-1": {"(ζ, 0, 0)": {"ζ = 0": [-101, -51, -51, 0, 0, 0, 112, 116, 117, 117, 120, 120, 161, 161, 164, 200, 200, 205, 208, 211, 211, 235, 248, 248, 281, 284, 286, 286, 299, 304, 304, 323, 323, 370, 370, 374, 374, 406, 419, 463, 463, 471, 471, 477, 724], "ζ = 1/4*": [30, 35, 66, 88, 104, 110, 112, 113, 118, 118, 124, 147, 164, 170, 185, 195, 210, 212, 221, 225, 239, 243, 249, 251, 279, 285, 297, 300, 301, 310, 325, 330, 358, 364, 367, 372, 376, 422, 426, 438, 440, 478, 482, 507, 707], "ζ = 1/2": [49, 69, 94, 94, 98, 108, 110, 111, 115, 120, 131, 172, 187, 190, 193, 200, 205, 217, 239, 240, 242, 253, 262, 264, 266, 302, 308, 318, 324, 325, 328, 346, 355, 359, 365, 366, 417, 425, 426, 434, 442, 482, 486, 523, 697]}, "(ζ, ζ, 0)": {"ζ = 0": [-101, -51, -51, 0, 0, 0, 112, 116, 117, 117, 120, 120, 161, 161, 164, 200, 200, 205, 208, 211, 211, 235, 248, 248, 281, 284, 286, 286, 299, 304, 304, 323, 323, 370, 370, 374, 374, 406, 419, 463, 463, 471, 471, 477, 724], "ζ = 1/3*": [-56, 92, 92, 99, 99, 108, 112, 116, 116, 122, 145, 145, 170, 198, 198, 223, 230, 230, 235, 244, 244, 254, 254, 269, 295, 295, 296, 299, 320, 320, 343, 343, 351, 358, 358, 369, 424, 424, 425, 443, 443, 445, 524, 524, 704], "ζ = 1/2": [49, 69, 94, 94, 98, 108, 110, 111, 115, 120, 131, 172, 187, 190, 193, 200, 205, 217, 239, 240, 242, 253, 262, 264, 266, 302, 308, 318, 324, 325, 328, 346, 355, 359, 365, 366, 417, 425, 426, 434, 442, 482, 486, 523, 697]}, "(0, 0, ζ)": {"ζ = 0": [-101, -51, -51, 0, 0, 0, 112, 116, 117, 117, 120, 120, 161, 161, 164, 200, 200, 205, 208, 211, 211, 235, 248, 248, 281, 284, 286, 286, 299, 304, 304, 323, 323, 370, 370, 374, 374, 406, 419, 463, 463, 471, 471, 477, 724], "ζ = 1/4*": [-37, -37, 44, 44, 77, 106, 106, 108, 124, 127, 127, 141, 165, 165, 169, 182, 185, 185, 209, 209, 234, 242, 247, 247, 276, 291, 295, 295, 311, 311, 328, 328, 330, 354, 354, 383, 383, 394, 431, 450, 450, 481, 481, 495, 725], "ζ = 1/2": [-27, -27, 72, 72, 95, 95, 111, 112, 130, 130, 136, 172, 174, 174, 176, 176, 176, 199, 199, 204, 213, 247, 247, 250, 268, 311, 311, 313, 315, 315, 326, 326, 344, 344, 372, 387, 387, 388, 436, 441, 441, 486, 486, 518, 722]}}, "density_of_states": {"bin_width_cm-1": 40, "percent_of_modes": [1, 2, 16, 5, 9, 11, 10, 11, 9, 6, 7, 6, 3, 1, 0, 0, 0, 2, 0], "percent_imaginary": 1.2}, "mean_frequency_cm-1": null, "zero_point_energy_meV_per_atom": null, "vibrational_entropy_J_per_K_mol_atoms": null, "isochoric_heat_capacity_J_per_K_mol_atoms": null}, "structure": {"cell": {"a": 5.709, "c": 6.993}, "sites": [["Ba", "1a", 0, 0, 0], ["Ba", "2d", "1/3", "2/3", 0.3249], ["Fe", "2d", "1/3", "2/3", 0.8351], ["Zr", "1b", 0, 0, 0.5], ["O", "3e", 0.5, 0, 0], ["O", "6i", 0.1718, 0.8282, 0.6742]], "relaxed_in": "r²SCAN+U (U = 2.5 eV on Fe)", "starting_structure": "a calculated one from the Alexandria database"}, "ground_state": {"method": "r²SCAN+U", "program": "our DFT code", "energy_above_hull_meV_per_atom": 41, "magnetic_order": "ferromagnetic"}, "notes_on_the_results": {"notes": ["There are imaginary modes at 3 of the 4 wavevectors that were calculated. The lowest calculated mode is 101i cm⁻¹ at Γ. It has 91% of its kinetic energy on O. O moves furthest. So the crystal, as calculated, would distort at 0 K, unless zero-point motion prevents it. Heat can make such a structure stable, which harmonic phonons can't show.", "The sums over the modes don't count as values, since they need every mode to be real. With every imaginary mode, which is 1.2% of all, taken as a real one of the same size, the sums over the zone give a mean frequency of 269 cm⁻¹, a zero-point energy of 50.1 meV per atom, and at 298 K an entropy of 24.6 and a heat capacity of 21.2 J/(K·mol of atoms). The lowest gap in the spectrum runs from 530 to 686 cm⁻¹.", "It's calculated as a metal, without LO–TO splitting, so if the real crystal has a gap, the top of each band of modes may be too low.", "The forces are those of its calculated ferromagnetic order at 0 K.", "The remaining notes are on the crystal's structure and ground state.", "The Fe ions lie on a symmetry axis and, by a rough count from the net moment, may have their d level partly filled, and no run started from a Jahn–Teller distortion that alternates from ion to ion. So r²SCAN+U could have missed a gap that needs such a distortion, or an order of the orbitals or charges.", "The crystal comes out as a metal with its U, which suits insulators: a U favours moments, and an order of charges or orbitals that would open a gap can be missed."]}, "run_times": {"this_property": ["Our DFT code, r²SCAN+U single point, 84 runs (spin-polarised): from 14 s (15 atoms, 288 k-points) to 8.0 min (30 atoms, 400 k-points) on 16 vCPUs, summing to 3.6 h.", "phonopy, phonon spectrum and thermal properties from given force constants (15 atoms): 2 s on 4 vCPUs (Intel Xeon).", "phonopy, phonon density of states from given force constants (15 atoms): 2 s on 4 vCPUs (Intel Xeon).", "phonopy, phonon dispersion from given force constants (15 atoms): 1 s on 4 vCPUs (Intel Xeon).", "Together these used 57 vCPU-hours."]}}